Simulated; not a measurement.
{"formula": "RbCoCl3", "space_group": "P6_3/mmc", "property": "infrared spectrum", "method": {"name": "r²SCAN+U+rVV10 (U = 2.3 eV on Co), from the harmonic vibrations at Γ and the Born charges, with those charges from Berry phases, and with the electronic permittivity in HSE06", "program": "dft", "known_error": "In our tests of r²SCAN on 200 measured infrared and Raman lines of 41 crystals, half of the frequencies were within 1.6% and nine in ten within 7%, soft ones worst, but no intensity was compared with a measurement; none of those tests was on a magnet."}, "notes": ["In our tests HSE06's electronic permittivity was 5% below the measured one in MnO, and 7 to 25% below PBEsol+U's in four oxides.", "By symmetry, the optical modes are A1g + E1g + 3E2g, seen in Raman spectra alone; 2A2u + 3E1u, seen in infrared spectra alone; and A2g + 2B1g + B1u + 2B2u + 2E2u, seen in neither.", "Only a few kinds of bond are examined in naming a mode's motion, so it may also stretch others.", "The magnetic order has less symmetry than the atoms, and the modes are averaged over its domains, so any splitting that it causes is left out.", "The lines are at their harmonic, transverse frequencies. Stability away from Γ wasn't calculated. Intensities are areas, averaged over directions and for a mole of the formula as it's written. A relative one has the largest as 100, and is null where symmetry forbids the line. Brackets give the direction of the field that is absorbed. Only the main shares of the kinetic energy are given.", "The remaining notes are on the crystal's structure and ground state.", "In our tests on five chlorides and bromides, the gap in r²SCAN with a U was up to 1.5 eV too narrow.", "r²SCAN+U+rVV10 can choose the wrong magnetic order, or give one to a crystal that really has none."], "caution": "Some of these results are doubtful; see the notes after them.", "values": {"infrared_active_lines": 5, "strongest_line_cm-1": 162, "its_intensity_km_per_mol": 246, "total_intensity_km_per_mol": 578, "highest_polar_longitudinal_frequency_cm-1": 286, "lines": [{"frequency_cm-1": 49, "symmetry": "B1g", "relative_intensity": null, "raman_active": false, "kinetic_energy": "Rb 100%"}, {"frequency_cm-1": 51, "symmetry": "A2u (∥ c)", "relative_intensity": 9, "raman_active": false, "kinetic_energy": "Rb 66%, Cl 20%"}, {"frequency_cm-1": 55, "symmetry": "A2g", "relative_intensity": null, "raman_active": false, "kinetic_energy": "Cl 100%"}, {"frequency_cm-1": 62, "symmetry": "E2g", "relative_intensity": null, "raman_active": true, "kinetic_energy": "Rb 95%"}, {"frequency_cm-1": 74, "symmetry": "E1u (⊥ c)", "relative_intensity": 27, "raman_active": false, "kinetic_energy": "Rb 65%, Cl 22%"}, {"frequency_cm-1": 116, "symmetry": "E2u", "relative_intensity": null, "raman_active": false, "kinetic_energy": "Co 75%, Cl 25%"}, {"frequency_cm-1": 123, "symmetry": "E1g", "relative_intensity": null, "raman_active": true, "kinetic_energy": "Cl 100%"}, {"frequency_cm-1": 128, "symmetry": "B1u", "relative_intensity": null, "raman_active": false, "kinetic_energy": "Cl 100%"}, {"frequency_cm-1": 132, "symmetry": "E2g", "relative_intensity": null, "raman_active": true, "kinetic_energy": "Cl 95%"}, {"frequency_cm-1": 162, "symmetry": "A2u (∥ c)", "relative_intensity": 100, "raman_active": false, "kinetic_energy": "Co 63%, Cl 37%", "motion": "stretches Co–Cl"}, {"frequency_cm-1": 167, "symmetry": "E1u (⊥ c)", "relative_intensity": 10, "raman_active": false, "kinetic_energy": "Cl 85%"}, {"frequency_cm-1": 188, "symmetry": "B2u", "relative_intensity": null, "raman_active": false, "kinetic_energy": "Co 64%, Cl 36%"}, {"frequency_cm-1": 192, "symmetry": "E2g", "relative_intensity": null, "raman_active": true, "kinetic_energy": "Cl 100%", "motion": "stretches Co–Cl"}, {"frequency_cm-1": 200, "symmetry": "E2u", "relative_intensity": null, "raman_active": false, "kinetic_energy": "Cl 75%, Co 25%", "motion": "stretches Co–Cl"}, {"frequency_cm-1": 229, "symmetry": "B1g", "relative_intensity": null, "raman_active": false, "kinetic_energy": "Cl 100%"}, {"frequency_cm-1": 254, "symmetry": "E1u (⊥ c)", "relative_intensity": 89, "raman_active": false, "kinetic_energy": "Cl 51%, Co 49%", "motion": "stretches Co–Cl"}, {"frequency_cm-1": 278, "symmetry": "A1g", "relative_intensity": null, "raman_active": true, "kinetic_energy": "Cl 100%", "motion": "stretches Co–Cl"}, {"frequency_cm-1": 288, "symmetry": "B2u", "relative_intensity": null, "raman_active": false, "kinetic_energy": "Cl 64%, Co 36%", "motion": "stretches Co–Cl"}]}, "structure": {"cell": {"a": 6.951, "c": 5.897}, "sites": [["Rb", "2c", "1/3", "2/3", 0.25], ["Co", "2a", 0, 0, 0], ["Cl", "6h", 0.8378, 0.6756, 0.25]], "relaxed_in": "r²SCAN+U+rVV10 (U = 2.3 eV on Co)", "starting_structure": "a calculated one from the Materials Project"}, "ground_state": {"method": "r²SCAN+U+rVV10", "program": "dft", "energy_above_hull_meV_per_atom": 0, "magnetic_order": "antiferromagnetic"}, "notes_on_the_results": {"notes": ["The second strongest line, at 254 cm⁻¹, is 89% as strong as the strongest, so a small error could make them change places.", "The Born charges, as means over directions and each element's atoms, are 1.32 for Rb, 1.95 for Co and −1.09 for Cl. A line's dipole needn't follow from the mean Born charges, since their principal values run from 1.62 to 2.63 for Co and from −1.32 to −0.66 for Cl."]}, "run_times": {"this_property": ["r²SCAN+U+rVV10 finite-difference Γ-point phonons with their ground state (20 atoms, 36 k-points, spin-polarised): 6.0 min on 16 vCPUs (Intel Xeon).", "r²SCAN+U+rVV10 single point with Berry-phase polarisation, 13 runs (20 atoms, 75 k-points, spin-polarised): 9 to 94 s each on 16 vCPUs (AMD EPYC), summing to 12 min.", "HSE06 single point (20 atoms, 12 k-points, spin-polarised): 5.2 min on 16 vCPUs (AMD EPYC).", "HSE06 DFPT permittivity and Born charges with their ground state (20 atoms, 12 k-points, further k-points of its own for the field's response, spin-polarised): 2.9 min on 32 vCPUs (AMD EPYC).", "Together these used 7.7 vCPU-hours."]}}